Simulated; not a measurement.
{"formula": "Fe2Co", "space_group": "C2/m", "property": "orbital make-up of the electronic states", "method": {"name": "r²SCAN, with Löwdin's projections of the states", "program": "our DFT code", "known_error": "In our tests on 61 crystals, our DFT code and VASP agreed within 0.05 eV on a centre and 1 point on a share nine times in ten, but another choice of orbitals often changes a share by 10 to 60% of itself, and typically moves a centre by 0.1 eV, or by 0.3 for an early metal's d and 0.7 for a metal's p."}, "notes": ["Our DFT code projects the states on free atoms' orbitals, made orthogonal by Löwdin's method, and our own script averages over energy, so counts and shares are approximate.", "A shell's centre is the mean energy of the middle 80% of its filled states, over all its element's atoms, and its marks are the means around their 10% and 90% points. Its count includes its share of the bonds, so a formally empty shell has one too.", "Energies are from the Fermi level, and states are counted down to −12 eV. A shell may have gaps between its marks, so its centre is a mean and needn't be a level. Weight in a distant band can pull a mark far out, and the centre too.", "Densities of states are of both spins, and are converged to about 5%, except beside narrow peaks and in dips. Those at the Fermi level are averaged over about 0.1 eV, so beside a steep edge they take in its tail.", "The rest of the states lies in shells that aren't named, such as most elements' outer s, or in no orbital, as between the atoms. Most metals' empty p shells aren't projected on, so their neighbours' counts and shares take in part of that weight.", "The remaining notes are on the crystal's structure and ground state.", "r²SCAN puts the magnetic metals Cr, Fe and Co too low in energy beside many of their compounds, so one that has been made can seem unstable, most of all where that element is among its competing phases.", "r²SCAN can give a metal moments that are too large, or that the real one lacks, and can choose the wrong order."], "caution": "The crystal's structure or ground state is in some doubt; see the notes after the results.", "structure": {"cell": {"a": 8.969, "b": 2.834, "c": 5.709, "beta": 108.42}, "sites": [["Fe", "4i", 0.0012, 0, 0.2455], ["Fe", "4i", 0.3313, 0, 0.4124], ["Co", "4i", 0.3325, 0, 0.9175]], "relaxed_in": "r²SCAN", "starting_structure": "a calculated one from the Alexandria database"}, "values": {"filled_shells": {"Fe 3d": {"electrons_per_atom": 6.7, "centre_eV": -2.76, "lower_mark_eV": -4.9, "upper_mark_eV": -1.1}, "Co 3d": {"electrons_per_atom": 7.7, "centre_eV": -2.92, "lower_mark_eV": -4.9, "upper_mark_eV": -1.4}}, "states_at_the_fermi_level_per_eV_per_atom": 0.34, "mean_states_per_eV_per_atom_in_ranges_from_the_fermi_level": {"−1.5 to 0 eV": 0.89, "−0.3 to 0 eV": 0.34, "0 to 0.3 eV": 0.4, "0 to 1.5 eV": 0.75}, "shares_at_the_fermi_level_percent": {"Fe 3d": 55, "Co 3d": 22, "the rest": 24}, "states_at_the_fermi_level_per_eV_per_atom_of_its_element": {"Fe 3d": 0.28, "Co 3d": 0.22}}, "ground_state": {"method": "r²SCAN", "program": "our DFT code", "energy_above_hull_meV_per_atom": 32, "magnetic_order": "ferromagnetic"}, "notes_on_the_results": {"notes": ["Within 1.5 eV of the Fermi level the density of states, per eV and atom and averaged over about 0.1 eV, is highest (1.72) at the lower end of that range. Within 1.5 eV of the Fermi level it is lowest (0.33) at −0.15 eV.", "The remaining notes are on the crystal's structure and ground state.", "Another structure of this formula, one from Alexandria in space group Cmmm, lies 30 meV per atom below the crystal."]}, "run_times": {"this_property": ["Our DFT code, r²SCAN single point with density of states (6 atoms, 1,183 k-points, 6,912-point k-mesh for the density of states, spin-polarised): 67 s on 16 vCPUs (AMD EPYC)."]}}